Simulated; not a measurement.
{"formula": "La2SnO5", "space_group": "Pnma", "property": "dielectric response", "method": {"name": "r²SCAN perturbation theory, at 0 K", "program": "dft", "known_error": "In our tests against measurements, in r²SCAN, electronic permittivities of main-group and closed-shell compounds were typically 4% too high (65 crystals), and static ones from 20 to 40 were 16% off (20, mostly measured at room temperature)."}, "notes": ["The indices and the reflectance, at normal incidence, hold well below the gap and above the vibrations, and the polarisability is by Clausius and Mossotti's relation. A single permittivity is a mean over directions, and the single index and the reflectance follow from the mean electronic permittivity. The principal indices are listed lowest first, and the birefringence is their spread.", "Tensors have x along a and y in the plane of a and b, and a Born tensor is that of the atom at its site's listed position, with a row for each direction of the field. An element's sites are numbered in the structure's order.", "The listed frequencies are harmonic, at Γ and transverse, with each degenerate set given once. Stability away from Γ wasn't calculated.", "The values leave out spin–orbit coupling.", "The remaining notes are on the crystal's structure and ground state.", "The gap in r²SCAN is typically 20 to 30% too narrow, by our tests."], "caution": "Some of these results are doubtful; see the notes after them.", "structure": {"cell": {"a": 7.729, "b": 3.896, "c": 16.436}, "sites": [["La", "4c", 0.1204, 0.25, 0.0824], ["La", "4c", 0.1321, 0.25, 0.7445], ["Sn", "4c", 0.1185, 0.25, 0.4286], ["O", "4c", 0.2828, 0.25, 0.3295], ["O", "4c", 0.3448, 0.25, 0.4959], ["O", "4c", 0.3914, 0.25, 0.6719], ["O", "4c", 0.4137, 0.25, 0.9662], ["O", "4c", 0.4122, 0.25, 0.15]], "relaxed_in": "r²SCAN", "starting_structure": "a calculated one from the Alexandria database"}, "values": {"static_permittivity": 20.3, "electronic_permittivity": 4.13, "ionic_permittivity": 16.2, "refractive_index": 2.03, "principal_refractive_indices": [2.021, 2.024, 2.051], "birefringence": 0.03, "reflectance_below_the_gap": 0.116, "electronic_polarisability_Å3_per_formula_unit": 15.1, "static_permittivity_tensor": [[23.2, 0, 0], [0, 18.3, 0], [0, 0, 19.4]], "electronic_permittivity_tensor": [[4.09, 0, 0], [0, 4.21, 0], [0, 0, 4.09]], "born_charges_e": [{"site": "La1", "mean": 4.09, "tensor": [[3.79, 0, 0.18], [0, 4.51, 0], [0.24, 0, 3.96]]}, {"site": "La2", "mean": 4.12, "tensor": [[4.0, 0, -0.74], [0, 4.21, 0], [-0.71, 0, 4.16]]}, {"site": "Sn", "mean": 4.17, "tensor": [[4.4, 0, 0.05], [0, 3.94, 0], [-0.02, 0, 4.18]]}, {"site": "O1", "mean": -2.41, "tensor": [[-2.16, 0, 0.5], [0, -2.43, 0], [0.55, 0, -2.63]]}, {"site": "O2", "mean": -2.51, "tensor": [[-2.54, 0, -0.12], [0, -2.57, 0], [-0.12, 0, -2.41]]}, {"site": "O3", "mean": -2.77, "tensor": [[-3.06, 0, -0.2], [0, -2.5, 0], [-0.06, 0, -2.76]]}, {"site": "O4", "mean": -2.27, "tensor": [[-1.87, 0, -0.16], [0, -2.92, 0], [-0.2, 0, -2.01]]}, {"site": "O5", "mean": -2.43, "tensor": [[-2.55, 0, 0.29], [0, -2.24, 0], [0.26, 0, -2.5]]}], "infrared_active_frequencies_cm-1": [61, 70, 95, 99, 107, 110, 117, 118, 124, 136, 150, 186, 207, 225, 241, 276, 277, 277, 291, 298, 309, 323, 330, 340, 344, 375, 407, 419, 451, 465, 500, 527, 571, 572, 591, 601, 611], "permittivity_that_each_adds": [0.0, 0.0, 0.02, 0.72, 0.07, 1.09, 1.04, 0.28, 2.97, 0.22, 1.15, 0.24, 0.05, 0.0, 2.02, 0.3, 0.37, 1.02, 1.67, 0.0, 0.85, 0.33, 0.13, 0.1, 0.48, 0.32, 0.04, 0.09, 0.24, 0.04, 0.01, 0.08, 0.01, 0.04, 0.16, 0.0, 0.0], "other_optical_frequencies_cm-1": [53, 57, 60, 65, 67, 68, 73, 94, 106, 113, 116, 119, 120, 136, 141, 152, 155, 163, 173, 179, 199, 214, 231, 232, 238, 243, 265, 272, 280, 282, 283, 290, 296, 301, 309, 314, 344, 348, 355, 356, 365, 389, 402, 416, 452, 453, 463, 480, 561, 565, 588, 591, 620, 622, 700, 700], "highest_polar_longitudinal_frequency_cm-1": 660}, "ground_state": {"method": "r²SCAN", "program": "dft", "energy_above_hull_meV_per_atom": 54, "magnetic_order": "none"}, "notes_on_the_results": {"notes": ["The k-mesh may be coarse for the vibrations. It wasn't refined further, since a small error in their forces would change the static permittivity by under 4%.", "Of the 16.2 that the ions add to the mean permittivity, 2.97 comes from the vibration at 124 cm⁻¹ (kinetic energy 55% La, 31% O and 13% Sn), 2.02 from that at 241 cm⁻¹ (93% O) and 1.67 from that at 291 cm⁻¹ (83% O and 13% La). The lowest vibration that adds 0.1 or more is at 99 cm⁻¹ (84% La and 13% Sn), and adds 0.72. The polar vibrations' mean frequency, weighted by what each adds and taken over inverse squares, is 160 cm⁻¹.", "The lowest optical vibration's kinetic energy is 77% La, 13% Sn and 10% O, and the highest one's 97% O.", "The structure's symmetry forbids piezoelectricity."]}, "run_times": {"this_property": ["r²SCAN DFPT Γ-point phonons, permittivity and Born charges with their ground state (32 atoms, 20 k-points, further k-points of its own for the field's response): 2.9 min on 16 vCPUs (AMD EPYC)."]}}